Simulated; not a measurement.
{"formula": "TiNbGa", "space_group": "P6_3/mmc", "property": "relaxed structure and formation energy", "method": {"name": "r²SCAN", "program": "dft", "known_error": "On alloys and other crystals with few anions or none in our tests, it missed measured formation enthalpies by 0.05 eV per atom and volumes by 1.5% on average. Its competing phases and elements may have used one too. Put on one zero, their energies agreed within 0.13 meV per atom in nine of ten, but about one magnetic run in fifty ended in another state."}, "notes": ["A learned potential took the relaxation's first steps, and DFT finished it. No distortion of lower symmetry was looked for, except any that an order of spins or orbitals brings, so the crystal may be unstable against one.", "The hull is built from a list of measured and predicted phases of these elements, in the same method. Most of those were relaxed by a learned potential and then loosely by DFT, which in a few left the potential's cell as it was.", "In our tests the cohesive energies of 22 transition metals missed by 0.4 eV per atom on average, and a compound carries its elements' errors in proportion.", "The states at the Fermi level are averaged over about 0.1 eV.", "The formation energy is relative to ω-Ti (lower in r²SCAN than its usual form), bcc Nb and α-Ga.", "Our list of phases has no other structure of this formula, so none was compared."], "values": {"formation_energy_eV_per_atom": -0.472, "energy_above_hull_meV_per_atom": 0, "cohesive_energy_eV_per_atom": 5.12, "band_gap_eV": 0.0, "states_at_fermi_level_per_eV_per_atom": 0.4, "unenhanced_sommerfeld_coefficient_mJ_per_K2_per_mol_of_atoms": 0.94, "density_g_per_cm3": 7.17, "volume_Å3_per_atom": 16.25, "magnetic_order": "none", "dimensions_of_bonding": 3, "is_polar": false, "nearest_neighbours_Å": {"Ti–Ga": 2.64, "Nb–Nb": 2.7}, "neighbours": {"Ti": "5 Ga (3 at 2.64 and 2 at 2.70 Å) and 6 Nb at 2.96 Å", "Nb": "2 Nb at 2.70 Å, 6 Ti at 2.96 Å and 6 Ga at 2.96 Å", "Ga": "5 Ti (3 at 2.64 and 2 at 2.70 Å) and 6 Nb at 2.96 Å"}, "shortest_distances_of_other_pairs_Å": {"Ti–Ti": 3.77, "Ga–Ga": 3.77}, "lowest_mixture_of_other_formulas": [{"formula": "Ti3NbGa2", "space_group": "P-3m1", "share_of_atoms": 0.667, "formation_energy_eV_per_atom": -0.468, "structure_is_by_analogy": true}, {"formula": "Nb3Ga2", "space_group": "P4/mbm", "share_of_atoms": 0.278, "formation_energy_eV_per_atom": -0.449, "structure_is_from": "the Materials Project"}, {"formula": "Nb", "share_of_atoms": 0.056}], "energy_above_that_mixture_meV_per_atom": -35}, "structure": {"cell": {"a": 4.564, "c": 5.404}, "sites": [["Ti", "2c", "1/3", "2/3", 0.25], ["Nb", "2a", 0, 0, 0], ["Ga", "2d", "1/3", "2/3", 0.75]], "relaxed_in": "r²SCAN", "before_relaxation": {"source": "a calculated one from the Alexandria database", "space_group": "P6_3/mmc", "cell": {"a": 4.588, "c": 5.441}, "sites": [["Ti", "2c", "1/3", "2/3", 0.25], ["Nb", "2a", 0, 0, 0], ["Ga", "2d", "1/3", "2/3", 0.75]]}}, "notes_on_the_results": {"notes": ["The relaxed crystal is itself among the listed phases, one from Alexandria.", "No lower state came from starting with parallel or opposed spins."]}, "run_times": {"relaxation_and_ground_state": ["The learned potential PET-MAD, first guess at the structure, which DFT may not use (6 atoms): 9 s on 4 vCPUs (AMD EPYC).", "r²SCAN single point, 12 runs: from 4 s (6 atoms, 448 k-points, light settings) to 31 s (12 atoms, 256 k-points, spin-polarised, light settings) on 4 vCPUs, summing to 2.1 min.", "r²SCAN relaxation, 2 runs (6 atoms, 4 steps): 12 s (1,089 k-points) and 21 s (448 k-points) on 4 vCPUs (Intel Xeon).", "r²SCAN single point with band energies (6 atoms, 648 k-points, bands at 201 k-points): 18 s on 4 vCPUs (Intel Xeon Platinum 8488C).", "Together these used 12 vCPU-minutes."]}}